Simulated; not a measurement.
{"formula": "Mg6RhBi2", "space_group": "P-62m", "property": "electric field gradients and quadrupole couplings", "method": {"name": "r²SCAN", "program": "dft", "known_error": "In our tests on 74 crystals, 83 quadrupole couplings of various elements lay typically 10% from the measured ones, and within 25% four times in five, though small ones can be far off."}, "notes": ["The gradients are for atoms at rest. Vzz is the tensor's principal value of largest size. A coupling is the size of eQVzz/h, for the isotope's tabulated quadrupole moment Q (Stone, IAEA, INDC(NDS)-0833, 2021, and for Bi arXiv:2503.19488). A site's number counts its element's sites in the structure's order. The gradients are calculated with harder PAW data than usual, which can change the gradients at elements other than Bi by about a tenth.", "Spin–orbit coupling is left out, which can move the gradients at and beside Bi. In our tests it moved some heavy elements' by next to nothing, and Bi's in Bi₂Se₃ by over half."], "caution": "Some of these results are doubtful; see the notes after them.", "structure": {"cell": {"a": 7.509, "c": 4.21}, "sites": [["Mg", "3f", 0.3612, 0, 0], ["Mg", "3g", 0.7706, 0, 0.5], ["Rh", "1a", 0, 0, 0], ["Bi", "2d", "1/3", "2/3", 0.5]], "relaxed_in": "r²SCAN", "starting_structure": "a calculated one from the Alexandria database"}, "values": {"sites": {"Mg1": {"Vzz_1e21_V_per_m2": -0.84, "asymmetry": 0.15, "isotope": "25Mg", "quadrupole_coupling_size_MHz": 4.03, "highest_NQR_line_MHz": 1.2}, "Mg2": {"Vzz_1e21_V_per_m2": 0.77, "asymmetry": 0.04, "isotope": "25Mg", "quadrupole_coupling_size_MHz": 3.73, "highest_NQR_line_MHz": 1.12}, "Rh": {"Vzz_1e21_V_per_m2": 2.53, "asymmetry": 0.0}, "Bi": {"Vzz_1e21_V_per_m2": -1.5, "asymmetry": 0.0, "Vzz_axis": "along c", "isotope": "209Bi", "quadrupole_coupling_size_MHz": 15.3, "highest_NQR_line_MHz": 2.55}}}, "ground_state": {"method": "r²SCAN", "program": "dft", "energy_above_hull_meV_per_atom": 42, "magnetic_order": "none"}, "notes_on_the_results": {"notes": ["By Löwdin's projections, Bi's p orbital along the axis of Vzz holds 1.59 electrons, and the two across it 1.58 each on average. These counts move charge from anions to cations, so they compare only between sites with like neighbours, and to about 0.03 electron. In our tests an imbalance of under 0.2 electron followed the gradient poorly.", "At Mg1, Mg2 and Rh, a coarser mesh of k-points may change the gradient by up to a quarter, or by 0.04 × 10²¹ V/m² where it is small.", "The remaining notes are on the crystal's structure and ground state.", "Another structure of this formula, one from Alexandria in space group P-62m too, with much the same sites, lies 13 meV per atom below the crystal."]}, "run_times": {"this_property": ["r²SCAN single point with electric field gradients (9 atoms, 2,420 k-points, 800 eV cutoff): 44 s on 16 vCPUs (AMD EPYC).", "r²SCAN single point with electric field gradients (9 atoms, 1,215 k-points, 800 eV cutoff): 95 s on 4 vCPUs (AMD EPYC).", "r²SCAN single point (9 atoms, 588 k-points): 29 s on 4 vCPUs (AMD EPYC).", "Together these used 20 vCPU-minutes."]}}